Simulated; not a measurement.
{"formula": "Y2Pd2B2CN", "space_group": "P4mm", "property": "orbital make-up of the electronic states", "method": {"name": "r²SCAN, with Löwdin's projections of the states", "program": "our DFT code", "known_error": "In our tests on 61 crystals, our DFT code and VASP agreed within 0.05 eV on a centre and 1 point on a share nine times in ten, but another choice of orbitals often changes a share by 10 to 60% of itself, and typically moves a centre by 0.1 eV, or by 0.3 for an early metal's d and 0.7 for a metal's p."}, "notes": ["Our DFT code projects the states on free atoms' orbitals, made orthogonal by Löwdin's method, and our own script averages over energy, so counts and shares are approximate.", "A shell's centre is the mean energy of the middle 80% of its filled states, over all its element's atoms, and its marks are the means around their 10% and 90% points. Its count includes its share of the bonds, so a formally empty shell has one too.", "What a shell has below the lowest energy that is counted, as in the 2s bands of N, O and F, is left out, so its count can be short.", "Energies are from the Fermi level, and states are counted down to −12 eV. A shell may have gaps between its marks, so its centre is a mean and needn't be a level. Weight in a distant band can pull a mark far out, and the centre too.", "Densities of states are of both spins, and are converged to about 5%, except beside narrow peaks and in dips. Those at the Fermi level are averaged over about 0.1 eV, so beside a steep edge they take in its tail.", "The rest of the states lies in shells that aren't named, such as most elements' outer s, or in no orbital, as between the atoms. Most metals' empty p shells aren't projected on, so their neighbours' counts and shares take in part of that weight.", "The d shell of Y is wide enough to take in part of the neighbours' states, so its weight in the filled states and at the Fermi level can be too high."], "structure": {"cell": {"a": 3.713, "c": 7.7}, "sites": [["Y", "1a", 0, 0, 0], ["Y", "1b", 0.5, 0.5, 0.3202], ["Pd", "2c", 0.5, 0, 0.6673], ["B", "1a", 0, 0, 0.4952], ["B", "1b", 0.5, 0.5, 0.8332], ["C", "1a", 0, 0, 0.3041], ["N", "1b", 0.5, 0.5, 0.0169]], "relaxed_in": "r²SCAN", "starting_structure": "a calculated one from the Open Quantum Materials Database"}, "values": {"filled_shells": {"Y 4d": {"electrons_per_atom": 1.6, "centre_eV": -3.43, "lower_mark_eV": -6.8, "upper_mark_eV": -0.5}, "Pd 4d": {"electrons_per_atom": 9.1, "centre_eV": -4.14, "lower_mark_eV": -6.6, "upper_mark_eV": -2.2}, "B 2p": {"electrons_per_atom": 2.2, "centre_eV": -4.94, "lower_mark_eV": -7.4, "upper_mark_eV": -1.4}, "C 2p": {"electrons_per_atom": 3.3, "centre_eV": -3.16, "lower_mark_eV": -5.3, "upper_mark_eV": -1.5}, "N 2p": {"electrons_per_atom": 4.1, "centre_eV": -4.98, "lower_mark_eV": -7.2, "upper_mark_eV": -2.8}}, "states_at_the_fermi_level_per_eV_per_atom": 0.31, "mean_states_per_eV_per_atom_in_ranges_from_the_fermi_level": {"−1.5 to 0 eV": 0.2, "−0.3 to 0 eV": 0.29, "0 to 0.3 eV": 0.32, "0 to 1.5 eV": 0.29}, "shares_at_the_fermi_level_percent": {"Y 4d": 35, "B 2p": 20, "Pd 4d": 19, "C 2p": 6, "N 2p": 4, "the rest": 16}, "states_at_the_fermi_level_per_eV_per_atom_of_its_element": {"Y 4d": 0.43, "Pd 4d": 0.23, "B 2p": 0.25, "C 2p": 0.15, "N 2p": 0.095}}, "ground_state": {"method": "r²SCAN", "program": "our DFT code", "energy_above_hull_meV_per_atom": 73, "magnetic_order": "none"}, "notes_on_the_results": {"notes": ["Within 1.5 eV of the Fermi level the density of states, per eV and atom and averaged over about 0.1 eV, is highest (0.33) at +0.35 eV. Within 1.5 eV of the Fermi level it is lowest (0.14) at −1.05 eV."]}, "run_times": {"this_property": ["Our DFT code, r²SCAN single point with density of states (8 atoms, 500 k-points, 2,916-point k-mesh for the density of states): 29 s on 16 vCPUs (Intel Xeon)."]}}